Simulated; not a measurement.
{"formula": "RhCuSb6", "space_group": "C2/m", "property": "Mössbauer parameters", "of": {"nucleus": "121Sb"}, "method": {"name": "r²SCAN+rVV10", "program": "dft", "known_error": "In our tests its isomer shifts missed 16 measured ones by 0.5 mm/s on average, and its quadrupole couplings missed 83 measured ones of various elements, three of them Sb's, by 10% in the median."}, "notes": ["The parameters are for atoms at rest. Velocities are for the γ ray of 37.13 keV. The coupling is eQVzz, for the ground level's tabulated quadrupole moment Q of −543 mb (Stone, IAEA, INDC(NDS)-0833, 2021). A site's number counts its element's sites in the structure's order.", "The isomer shift is against InSb, from the density at the nucleus by a straight line that is fitted to the measured shifts of 16 sites. In our tests that line put InSb itself at +0.47 mm/s, and not at zero. How well it ranks similar crystals hasn't been tested.", "Spin–orbit coupling is left out, which can move the gradients at and beside Sb. In our tests it moved some heavy elements' by next to nothing, and Bi's in Bi₂Se₃ by over half.", "Where the asymmetry is near 1, the signs and Vzz's axis say little."], "structure": {"cell": {"a": 13.166, "b": 9.287, "c": 9.348, "beta": 134.68}, "sites": [["Rh", "4e", 0.25, 0.25, 0], ["Cu", "4f", 0.25, 0.25, 0.5], ["Sb", "4i", 0.1531, 0, 0.3111], ["Sb", "4i", 0.1613, 0, 0.0096], ["Sb", "8j", 0.0015, 0.3444, 0.8444], ["Sb", "8j", 0.1543, 0.158, 0.6568]], "relaxed_in": "r²SCAN+rVV10", "starting_structure": "a calculated one from the Alexandria database"}, "values": {"sites": {"Sb1": {"isomer_shift_mm_per_s": -1.75, "quadrupole_coupling_mm_per_s": -2.62, "Vzz_1e21_V_per_m2": 5.97, "asymmetry": 0.14, "Vzz_axis": "at 87° to its shortest bond (to Cu)"}, "Sb2": {"isomer_shift_mm_per_s": -0.68, "quadrupole_coupling_mm_per_s": 8.11, "Vzz_1e21_V_per_m2": -18.5, "asymmetry": 0.92, "Vzz_axis": "along b"}, "Sb3": {"isomer_shift_mm_per_s": -1.4, "quadrupole_coupling_mm_per_s": 5.78, "Vzz_1e21_V_per_m2": -13.2, "asymmetry": 0.64, "Vzz_axis": "at 16° to its shortest bond (to Rh)"}, "Sb4": {"isomer_shift_mm_per_s": -1.38, "quadrupole_coupling_mm_per_s": 5.15, "Vzz_1e21_V_per_m2": -11.7, "asymmetry": 0.83, "Vzz_axis": "at 17° to its shortest bond (to Rh)"}}, "mean_isomer_shift_mm_per_s": -1.33}, "ground_state": {"method": "r²SCAN+rVV10", "program": "dft", "energy_above_hull_meV_per_atom": 76, "magnetic_order": "none"}, "notes_on_the_results": {"notes": ["By Löwdin's projections, Sb2's valence shell holds 1.68 s and 3.20 p electrons, of which the p orbital along the axis of Vzz holds 1.18 electrons, and the two across it 1.01 each on average; Sb3's valence shell holds 1.74 s and 3.28 p electrons, of which the p orbital along the axis of Vzz holds 1.18 electrons, and the two across it 1.05 each on average; Sb4's valence shell holds 1.74 s and 3.28 p electrons, of which the p orbital along the axis of Vzz holds 1.18 electrons, and the two across it 1.05 each on average. These counts move charge from anions to cations, so they compare only between sites with like neighbours, and to about 0.03 electron. In our tests an imbalance of under 0.2 electron followed the gradient poorly. In a few test crystals an s electron was worth about −19 mm/s of shift, and a p electron +1."]}, "run_times": {"this_property": ["r²SCAN+rVV10 single point with electric field gradients, 2 runs (16 atoms): 33 s (6×6×6 k-mesh) and 35 s (500 k-points) on 16 vCPUs.", "r²SCAN+rVV10 single point (16 atoms, 6×6×6 k-mesh): 57 s on 16 vCPUs (Intel Xeon).", "Together these used 33 vCPU-minutes."]}}